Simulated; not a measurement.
{"formula": "LiCl", "space_group": "Fm-3m", "property": "sound speeds, the Debye temperature, and rough estimates of the thermal conductivity", "method": {"name": "Christoffel's equation for sound, starting from the crystal as relaxed in revPBE", "program": "dft", "run_in": "revPBE", "by_quantity": ["Debye temperature, longitudinal speed of sound, transverse speed of sound: revPBE, from the elastic constants"], "in_general": "The elastic constants, from strained cells in the ground state's own method, give the speeds and the Debye temperature. Cahill's model gives the conductivity of a glass, and Slack's formula a rough one for the crystal, with no scattering calculated and the anharmonicity guessed from Poisson's ratio. In our test on 51 measured crystals, with r²SCAN's elastic constants, Slack's was typically off by a factor of 2.6, either way. The ground state's own program gives the stresses. Our own scripts fit the elastic constants to them, and apply the published formulas."}, "values": {"longitudinal_sound_speed_of_a_polycrystal_in_km/s": 5.06, "shear_sound_speed_of_a_polycrystal_in_km/s": 2.95, "Debye_mean_of_the_sound_speeds_in_km/s": 3.23, "highest_sound_speed_in_any_direction_in_km/s": 5.48, "lowest_sound_speed_in_any_direction_in_km/s": 2.32, "acoustic_impedance_of_a_polycrystal_in_MRayl": 9.9, "Debye_temperature_from_the_elastic_constants_in_K": 367, "least_lattice_thermal_conductivity_at_300_K_by_Cahill's_model_in_W/(m_K)": 0.81, "lattice_thermal_conductivity_at_300_K_by_Slack's_formula_in_W/(m_K)": 8.6}, "structure": {"cell": {"a": 5.246}, "sites": [["Li", "4a", 0, 0, 0], ["Cl", "4b", 0.5, 0.5, 0.5]], "relaxed_in": "revPBE", "starting_structure": "a measured one from the Crystallography Open Database"}, "notes_on_the_results": {"notes": ["Sound, from the elastic constants by the DFT code's revPBE: in a polycrystal 5.06 km/s lengthwise and 2.95 in shear, from a bulk modulus of 27.4 GPa, a shear modulus of 16.9 GPa and a density of 1.95 g/cm³. Its acoustic impedance is 9.9 MRayl.", "The three waves' speeds in km/s are 4.61, 3.46 and 3.46 along a. Over all directions they range from 2.32 to 5.48.", "Debye temperature: 367 K, from a mean speed of 3.23 km/s, which is over the single crystal's directions and weights the slowest waves most.", "Cahill's model gives 0.81 W/(m K) at 300 K for the conductivity that its lattice would have as a glass, which is roughly the least that it could have.", "Slack's formula gives 8.6 W/(m K) at 300 K, for 2 atoms in the primitive cell and a Grüneisen parameter of 1.47, which is only guessed from Poisson's ratio, 0.24. No scattering of phonons was calculated."]}, "run_times": {"this_calculation": ["revPBE relaxation in a fixed cell for the elastic constants, 2 runs (2 atoms, 8×8×8 k-mesh, 1 step): 3 s each on 4 vCPUs (Intel Xeon)."]}}